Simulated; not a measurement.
{"formula": "K2AuSb", "space_group": "Cmcm", "property": "surface energy and band edges", "of": {"face": "(3 1 0)", "termination": "Sb, with 2 K at 0.32 Å beneath it as cut"}, "method": {"name": "r²SCAN+rVV10 on a slab, with HSE06 for the band edges that are marked so", "program": "dft", "known_error": "In our tests on ten faces, ionisation energies were on average 0.4 eV off in HSE06 and 0.8 in r²SCAN, and up to 1.1 and 1.7 too low (MgO), and seven faces' affinities 0.3 and 0.4 eV off on average, and up to 0.9 and 1.2; the surface energy is untested."}, "notes": ["The band edges are the crystal's own, and leave out the face's states in the gap.", "The cut breaks 12.0 K–Sb (3.52 to 3.71 Å) bonds per nm², besides 14.5 K–Au (3.54 to 4.01 Å) and 7.2 K–K (3.53 to 4.26 Å) contacts, for the two new faces together.", "The slab is bare and stoichiometric. A learned potential (PET-OMat) chose its cut and starting positions, from which r²SCAN+rVV10 relaxed it, with its middle held. A reconstruction may have been missed.", "The values leave out spin–orbit coupling.", "The remaining notes are on the crystal's structure and ground state.", "Without spin–orbit coupling, a narrow gap in r²SCAN+rVV10 of a compound of Sb, Te, Hg or Tl can be too wide as well as too narrow."], "caution": "Some of these results are doubtful; see the notes after them.", "structure": {"cell": {"a": 10.383, "b": 7.841, "c": 6.458}, "sites": [["K", "8g", 0.1701, 0.3329, 0.25], ["Au", "4a", 0, 0, 0], ["Sb", "4c", 0, 0.7308, 0.25]], "relaxed_in": "r²SCAN+rVV10", "starting_structure": "a calculated one from the Materials Project", "slab": {"atoms": 48, "thickness_A": 19.0, "surface_cell": {"a": 6.46, "b": 12.86, "gamma": 90.0}}}, "values": {"surface_energy_J_per_m2": 0.49, "ionisation_energy_eV": 2.96, "electron_affinity_eV": 1.77, "ionisation_energy_hse06_eV": 3.12, "electron_affinity_hse06_eV": 1.65, "gap_at_face_eV": 0.61, "filled_surface_states_above_valence_top_eV": 0.25, "empty_surface_states_below_conduction_bottom_eV": 0.33, "tensile_surface_stress_averaged_over_directions_N_per_m": -0.3, "outer_atoms_move_out_from_slab_middle_A": {"Sb": -0.05}}, "ground_state": {"method": "r²SCAN+rVV10", "program": "dft", "energy_above_hull_meV_per_atom": 0, "magnetic_order": "none"}, "notes_on_the_results": {"notes": ["Relaxing moves K atoms by up to 1.6 Å, so the values are of a face that has rearranged, and may no longer end as it was cut.", "Another cut of this face gives 0.38 J/m²."]}, "run_times": {"this_property": ["The learned potential PET-OMat, first guess at the structure, which DFT may not use (8 atoms): 12 s on 4 vCPUs (AMD EPYC).", "The learned potential PET-OMat, screening and relaxations of candidate slabs, 3 runs (at most 128 atoms): from 50 s (1 face) to 6.8 min (14 faces) on 16 vCPUs (AMD EPYC), summing to 8.5 min.", "r²SCAN+rVV10 relaxation in a fixed cell, 8 runs (cell with vacuum): from 10 s (24 atoms, 9 k-points, 4 steps) to 68 s (48 atoms, 8 k-points, 7 steps) on 16 vCPUs, summing to 3.9 min.", "r²SCAN+rVV10 single point, 8 runs: from 9 s (8 atoms, 4×4×4 k-mesh) to 36 s (24 atoms, 12 k-points, cell with vacuum) on 4 vCPUs (AMD EPYC), summing to 2.7 min.", "r²SCAN+rVV10 single point, 8 runs (cell with vacuum): from 13 s (32 atoms, 6 k-points) to 36 s (48 atoms, 8 k-points) on 16 vCPUs, summing to 3.0 min.", "r²SCAN+rVV10 single point with band energies, 4 runs (cell with vacuum): from 34 s (32 atoms, 12 k-points, bands at 16 k-points) to 69 s (32 atoms, 16 k-points, bands at 16 k-points) on 16 vCPUs, summing to 3.7 min.", "r²SCAN+rVV10 single point with band energies, 2 runs (8 atoms, bands at 1 k-point): 7 s (32 k-points) and 8 s (64 k-points) on 4 vCPUs (AMD EPYC).", "HSE06 single point with band energies (8 atoms, 64 k-points, bands at 1 k-point): 28 s on 16 vCPUs (AMD EPYC).", "HSE06 single point, 4 runs (cell with vacuum): from 27 s (24 atoms, 4 k-points) to 2.4 min (32 atoms, 6 k-points) on 16 vCPUs, summing to 3.9 min.", "Together these used 6.5 vCPU-hours.", "These runs were for 4 cuts of its faces together."]}}